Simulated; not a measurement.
{"reaction": "SiF2Cl2 → SiF2Cl + Cl", "what": "Loss of Cl from dichlorodifluorosilane as a radical, in the gas", "about": "Each species is calculated as one uncharged molecule in vacuum, in its lowest form found, whatever its form in a real solid, liquid or vapour. Molecules are chosen to fill series, and some have never been made.", "series": ["Loss of Cl from MF2Cl2 as a radical, in the gas", "Loss of X from SiF2X2 as a radical, in the gas", "Loss of Cl from SiCl2Z2 as a radical, in the gas", "Loss of Cl from SiClₙF₄₋ₙ as a radical, in the gas"], "method": {"program": "The DFT code, in Gaussian basis sets, with all electrons and scalar relativity (X2C).", "structures": "Shapes, conformers and spins were searched with the learned potential OrbMol-v2. The lowest few of each spin were then relaxed in PBE0-D3(BJ), which also gave the harmonic vibrations. That used x2c-TZVPPall on C and H, and the energies' basis on other atoms.", "energies": "Single points on those structures, each with a search for lower electronic states, in x2c-TZVPPall (quadruple zeta from K on) with added diffuse functions, and with no counterpoise correction. Open shells are unrestricted, and so is a singlet where that lowers it. Each species has the spin that is lowest in ωB97M-V, which is the main method. ωB97M(2) is a double hybrid.", "CCSD(T)": "On restricted Hartree–Fock orbitals, in x2c-TZVPPall, plus MP2's change on going to x2c-QZVPPall with added diffuse functions. Hf to Hg instead have cc-pwCVTZ-PP and cc-pwCVQZ-PP, with core potentials. The valence is correlated, with any shells just under it, and the rest is frozen. It isn't extrapolated to a complete basis.", "thermal_terms": "An ideal gas at 1 bar, of rigid rotors with PBE0-D3(BJ)'s unscaled harmonic vibrations. The entropy of modes under about 100 cm⁻¹ is damped by Grimme's formula. Only one conformer counts, so entropies and free energies of floppy molecules are rough. All the methods share these terms, and the spin–orbit shift.", "charges_and_bond_orders": "Intrinsic charges and spin populations come from the DFT code's own form of intrinsic atomic orbitals, and bond orders are Wiberg–Mayer indices in similar orbitals.", "spin_orbit_coupling": "Only degenerate radicals' first-order lowering is counted, from their PBE0 orbitals, or for a free atom from the DFT code's built-in PBE atom."}, "check_against_measurements": "On 36 measured main-group bond enthalpies (nearly all to H, halogens or alkyls, and none of them to Ga or In), ωB97M-V is off by a mean of 10 kJ/mol (3.1%), and passes the marks that were set beforehand. Its changes between like molecules are 18% off, and 40 of the 40 clear ones have the right sign. The other methods' mean errors are PBE0-D3(BJ) 4.7% on 39, r²SCAN-D4 5.4% on 39, ωB97M(2) 3.3%, CCSD(T) 3.3% on 38. Cases that the two ωB97M functionals were probably fitted to don't count for those.", "check_of_the_search": "Of 139 random reactions that were searched again, with 2.5 times the effort and other random starts, 0 of 263 species and 2 of 32 saddles came out over 4 kJ/mol lower. The largest fall in a barrier was 41 kJ/mol (13%). The reaction enthalpies moved by a mean of 0.1 kJ/mol (0.04%). That leaves out 1 whose repeat hadn't ended.", "products_less_reactants": {"enthalpy_at_298_K_kJ_per_mol": {"ωB97M-V": 486.7, "PBE0-D3(BJ)": 468.2, "r²SCAN-D4": 468.6, "ωB97M(2)": 480.6, "CCSD(T)": 477.7}, "agreement": "The 5 values agree on its sign. They span 19 kJ/mol, or 4% of ωB97M-V's.", "its_parts_kJ_per_mol": {"ωB97M-V electronic energy": 494.2, "spin–orbit shift": -3.7, "PBE0-D3(BJ) zero-point energy": -6.9, "heating to 298 K": 3.1}, "PBE0-D3(BJ)_entropy_at_298_K_J_per_mol_K": 147, "ωB97M-V_Gibbs_energy_at_1_bar_kJ_per_mol": {"298 K": 443, "500 K": 413, "700 K": 383}, "D3(BJ)_dispersion's_part_of_PBE0's_value_kJ_per_mol": 5.2}, "the_broken_bond_in_PBE0-D3(BJ)": {"ligand": "Cl", "distances_Å": {"Si–Cl": 2.007}, "bond_order": 0.95, "relaxed_force_constant_N_per_m": 332, "ligand's_intrinsic_charge_e": -0.29, "ligand's_Bader_charge_e": -0.74, "electronic_energy_to_part_the_unrelaxed_fragments_kJ_per_mol": 476, "their_relaxation_afterwards_kJ_per_mol": {"the rest": -2, "the ligand": 0}}, "ceilings_on_the_rate": {"method": "A rough ceiling, as no path was searched: the equilibrium constant, times the rate at which the two products would rejoin if every collision of hard spheres 5 Å across did so, and at most kT/h. A barrier to rejoining, a change of spin or the need to line up makes the real rate lower, perhaps by powers of ten. It's the forward rate alone, in the high-pressure limit, so a small molecule at a reactor's pressure can be far slower, and a surface far faster. The rates aren't checked against measurements, and an error of 10 kJ/mol changes one 8-fold at 300 °C. The methods share their entropies, whose error can be tenfold too, and isn't in the spread.", "200 °C": {"log10_of_the_rate_per_s": {"ωB97M-V": -36.2, "PBE0-D3(BJ)": -34.1, "r²SCAN-D4": -34.2, "ωB97M(2)": -35.5, "CCSD(T)": -35.2}, "spread_across_methods_in_powers_of_ten": 2.0, "in_ωB97M-V": {"set_by": "the products' parting", "ΔH_kJ_per_mol": 487, "log10_of_the_prefactor_of_exp(−ΔH/RT)_per_s": 17.6}}, "300 °C": {"log10_of_the_rate_per_s": {"ωB97M-V": -26.8, "PBE0-D3(BJ)": -25.1, "r²SCAN-D4": -25.2, "ωB97M(2)": -26.3, "CCSD(T)": -26.0}, "spread_across_methods_in_powers_of_ten": 1.7, "in_ωB97M-V": {"set_by": "the products' parting", "ΔH_kJ_per_mol": 487, "log10_of_the_prefactor_of_exp(−ΔH/RT)_per_s": 17.6}}, "400 °C": {"log10_of_the_rate_per_s": {"ωB97M-V": -20.3, "PBE0-D3(BJ)": -18.8, "r²SCAN-D4": -18.9, "ωB97M(2)": -19.8, "CCSD(T)": -19.6}, "spread_across_methods_in_powers_of_ten": 1.4, "in_ωB97M-V": {"set_by": "the products' parting", "ΔH_kJ_per_mol": 487, "log10_of_the_prefactor_of_exp(−ΔH/RT)_per_s": 17.5}}}, "species": [{"species": "SiF2Cl2", "name": "dichlorodifluorosilane", "formula": "Cl2F2Si", "spin": "singlet", "starts_relaxed": {"by the learned potential": 16, "by DFT, until clearly higher": 3}, "in_PBE0-D3(BJ)": {"bonds_to_the_centre": [{"ligand": "F", "count": 2, "distances_Å": {"Si–F": 1.57}, "bond_order": 0.67, "relaxed_force_constant_N_per_m": 592, "ligand's_intrinsic_charge_e": -0.54}, {"ligand": "Cl", "count": 2, "distances_Å": {"Si–Cl": 2.007}, "bond_order": 0.95, "relaxed_force_constant_N_per_m": 332, "ligand's_intrinsic_charge_e": -0.29}], "angles_degrees": {"Cl–Si–Cl": [112], "Cl–Si–F": [109], "F–Si–F": [108]}, "centre's_charge_e": {"intrinsic": 1.66, "Bader": 3.17}, "dipole_moment_D": 0.69, "highest_filled_level_eV": -9.94, "orbital_gap_eV": 9.39, "zero_point_energy_kJ_per_mol": 26.0, "entropy_at_298_K_J_per_mol_K": 323, "strongest_harmonic_infrared_bands_[cm⁻¹,km/mol]": [[308, 26], [517, 28], [659, 284], [912, 181], [987, 147]], "atoms_Å": "Si 0.000 0.000 0.000; F -0.782 -1.355 -0.130; F -1.045 1.167 -0.112; Cl 0.894 0.079 1.796; Cl 1.324 0.148 -1.501"}}, {"species": "SiF2Cl", "name": "chlorodifluorosilicon", "formula": "ClF2Si", "spin": "doublet", "⟨S²⟩_in_ωB97M-V": 0.751, "starts_relaxed": {"by the learned potential": 16, "by DFT, until clearly higher": 3}, "in_PBE0-D3(BJ)": {"bonds_to_the_centre": [{"ligand": "F", "count": 2, "distances_Å": {"Si–F": 1.584}, "bond_order": 0.71, "relaxed_force_constant_N_per_m": 543, "ligand's_intrinsic_charge_e": -0.54}, {"ligand": "Cl", "count": 1, "distances_Å": {"Si–Cl": 2.035}, "bond_order": 1.0, "relaxed_force_constant_N_per_m": 286, "ligand's_intrinsic_charge_e": -0.29}], "angles_degrees": {"Cl–Si–F": [109], "F–Si–F": [107]}, "centre's_charge_e": {"intrinsic": 1.37, "Bader": 2.44}, "centre's_intrinsic_spin_population": 0.78, "dipole_moment_D": 0.99, "highest_filled_level_eV": -7.58, "orbital_gap_eV": 4.14, "zero_point_energy_kJ_per_mol": 19.0, "entropy_at_298_K_J_per_mol_K": 305, "strongest_harmonic_infrared_bands_[cm⁻¹,km/mol]": [[260, 9], [347, 28], [558, 113], [869, 158], [940, 155]], "atoms_Å": "Si 0.000 0.000 0.000; F -1.111 -0.249 -1.101; F -0.686 0.811 1.176; Cl 1.488 1.132 -0.805"}}, {"species": "Cl", "name": "chlorine atom", "formula": "Cl", "smiles": "[Cl]", "spin": "doublet", "⟨S²⟩_in_ωB97M-V": 0.752}], "run_times": ["search over shapes, conformers and spins, with the learned potential OrbMol-v2, 2 runs (4 to 5 atoms): 14 to 16 s each on 4 vCPUs (AMD EPYC).", "PBE0-D3(BJ) relaxations and vibrations, in the DFT code, 3 runs (1 to 5 atoms): 5 to 144 s each on 4 vCPUs (AMD EPYC, Intel Xeon).", "single points in four functionals, with PBE0's charges and bond orders, in the DFT code, 3 runs (1 to 5 atoms): 7 to 49 s each on 4 vCPUs (AMD EPYC, Intel Xeon).", "CCSD(T) in a triple-zeta basis, and MP2 in a quadruple-zeta one, in the DFT code (5 atoms): 19 s on 8 vCPUs (AMD EPYC).", "CCSD(T) in a triple-zeta basis, and MP2 in a quadruple-zeta one, in the DFT code, 2 runs (1 to 4 atoms): 4 to 42 s each on 4 vCPUs (AMD EPYC).", "PBE0-D3(BJ) single points of the two unrelaxed fragments, in the DFT code (4 atoms): 5 s on 4 vCPUs (AMD EPYC)."]}